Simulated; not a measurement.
{"formula": "ScTiO", "space_group": "P4/nmm", "property": "phonon spectrum", "method": {"name": "harmonic phonons by finite displacements in r²SCAN", "program": "Our DFT code for the forces and phonopy 4.13 for the interpolation, with our own scripts for the force constants and sums", "known_error": "In our tests of r²SCAN, 11 of 136 crystals with a measured structure had an imaginary mode, and in 7 crystals whose lowest mode was at 20i to 73i cm⁻¹, VASP's lay within 9 cm⁻¹ of it."}, "notes": ["The force constants are from frozen waves at 12 distinct wavevectors, on a superlattice that is at least 12 Å across.", "Its magnetic state has less symmetry than its space group, as has any distortion that comes with it, which can split modes, and where it makes two kinds of one named point, the softer is listed.", "The electrons are smeared by 0.15 eV, which weakens any anomaly that comes from the Fermi surface.", "The zone's boundary is listed only where a wave doubles the cell.", "The k-points can move a metal's low modes far: in our tests a denser mesh raised one by half in one metal, and made a large imaginary one real in another.", "The spectrum is that of this magnetic state, and weak moments that the real metal lacks could hide an instability.", "The dispersion's lines are in the reciprocal axes of the conventional cell, and run from Γ up to the wave that doubles the primitive cell. A point with * is interpolated, which is least sure for the lowest branches, and can make a real mode imaginary. The moments make some equivalent directions unlike. Each line is only one of those, and its indices don't say which.", "A negative frequency is an imaginary one.", "The remaining notes are on the crystal's structure and ground state.", "Without a U, r²SCAN can turn an insulating oxide or halide with moments into a metal.", "r²SCAN can give a metal moments that are too large, or that the real one lacks, and can choose the wrong order."], "caution": "Some of these results are doubtful; see the notes after them.", "structure": {"origin_choice": 2, "cell": {"a": 3.191, "c": 7.862}, "sites": [["Sc", "2c", 0.25, 0.25, 0.1511], ["Ti", "2c", 0.25, 0.25, 0.5936], ["O", "2c", 0.25, 0.25, 0.872]], "relaxed_in": "r²SCAN", "starting_structure": "a calculated one from the Alexandria database"}, "values": {"has_imaginary_modes": true, "most_imaginary_frequency_cm-1": -67, "most_imaginary_at": "M", "highest_frequency_cm-1": 444, "optical_frequencies_at_gamma_cm-1": [170, 176, 181, 183, 223, 228, 264, 291, 292, 376, 386, 409, 413, 423, 426], "frequencies_at_zone_boundary_cm-1": {"M": [-67, 58, 210, 218, 221, 222, 228, 230, 240, 256, 270, 278, 351, 378, 382, 408, 422, 428], "A": [40, 77, 208, 216, 221, 227, 235, 236, 257, 263, 264, 277, 353, 381, 385, 409, 426, 432], "Z": [90, 98, 98, 102, 121, 161, 218, 226, 255, 259, 289, 294, 375, 386, 408, 418, 424, 436], "X": [113, 113, 191, 191, 204, 204, 217, 217, 250, 250, 303, 303, 365, 365, 391, 391, 430, 430], "R": [116, 116, 197, 197, 206, 206, 210, 210, 261, 261, 312, 312, 365, 365, 393, 393, 434, 434]}, "dispersion_cm-1": {"(ζ, 0, 0)": {"ζ = 0": [0, 0, 0, 170, 176, 181, 183, 223, 228, 264, 291, 292, 376, 386, 409, 413, 423, 426], "ζ = 1/8*": [55, 57, 84, 154, 171, 179, 187, 236, 248, 262, 285, 287, 370, 380, 402, 412, 418, 431], "ζ = 1/4*": [94, 106, 115, 165, 177, 192, 200, 247, 252, 269, 273, 286, 360, 370, 394, 405, 416, 435], "ζ = 3/8*": [84, 148, 152, 168, 204, 207, 217, 228, 249, 257, 293, 297, 360, 367, 389, 397, 422, 434], "ζ = 1/2": [113, 113, 191, 191, 204, 204, 217, 217, 250, 250, 303, 303, 365, 365, 391, 391, 430, 430]}, "(ζ, ζ, 0)": {"ζ = 0": [0, 0, 0, 170, 176, 181, 183, 223, 228, 264, 291, 292, 376, 386, 409, 413, 423, 426], "ζ = 1/8*": [42, 79, 114, 151, 168, 174, 192, 241, 254, 263, 282, 288, 371, 380, 387, 405, 415, 435], "ζ = 1/4": [95, 117, 147, 166, 192, 211, 218, 223, 257, 264, 283, 304, 357, 373, 377, 389, 421, 436], "ζ = 3/8*": [73, 100, 167, 213, 218, 221, 223, 244, 255, 259, 275, 293, 351, 376, 387, 398, 425, 433], "ζ = 1/2": [-67, 58, 210, 218, 221, 222, 228, 230, 240, 256, 270, 278, 351, 378, 382, 408, 422, 428]}, "(0, 0, ζ)": {"ζ = 0": [0, 0, 0, 170, 176, 181, 183, 223, 228, 264, 291, 292, 376, 386, 409, 413, 423, 426], "ζ = 1/8*": [24, 25, 38, 158, 161, 194, 195, 211, 238, 263, 291, 293, 375, 386, 409, 414, 423, 428], "ζ = 1/4*": [48, 50, 74, 139, 141, 193, 207, 209, 248, 261, 291, 293, 375, 386, 408, 416, 423, 431], "ζ = 3/8*": [72, 74, 104, 119, 120, 174, 215, 221, 256, 257, 289, 294, 375, 386, 408, 417, 423, 435], "ζ = 1/2": [90, 98, 98, 102, 121, 161, 218, 226, 255, 259, 289, 294, 375, 386, 408, 418, 424, 436]}}, "density_of_states": {"bin_width_cm-1": 25, "percent_of_modes": [0, 1, 2, 3, 3, 4, 5, 7, 13, 8, 9, 8, 2, 0, 10, 9, 8, 7], "percent_imaginary": 0.2}, "mean_frequency_cm-1": null, "zero_point_energy_meV_per_atom": null, "vibrational_entropy_J_per_K_mol_atoms": null, "isochoric_heat_capacity_J_per_K_mol_atoms": null}, "ground_state": {"method": "r²SCAN", "program": "our DFT code", "energy_above_hull_meV_per_atom": 29, "magnetic_order": "antiferromagnetic"}, "notes_on_the_results": {"notes": ["The imaginary modes weren't calculated again with more k-points, although too few can make one where the bands are steep.", "There are imaginary modes at 1 of the 12 wavevectors that were calculated. The lowest calculated mode is 67i cm⁻¹ at M. It has 99% of its kinetic energy on Ti, and moves the atoms mostly perpendicular to c. Ti moves furthest. So in r²SCAN the crystal would distort at 0 K, but that functional can invent such a mode in a magnetic metal. In our test it gave a stable ferromagnet (hcp Co) a mode of about 250i cm⁻¹ in two codes, where PBEsol has a real one at 266 cm⁻¹.", "The sums over the modes don't count as values, since they need every mode to be real. With every imaginary mode, which is 0.2% of all, taken as a real one of the same size, the sums over the zone give a mean frequency of 270 cm⁻¹, a zero-point energy of 50.2 meV per atom, and at 298 K an entropy of 22.7 and a heat capacity of 21.4 J/(K·mol of atoms). The lowest gap in the spectrum runs from 313 to 350 cm⁻¹.", "The forces are those of its calculated antiferromagnetic order at 0 K.", "The remaining notes are on the crystal's structure and ground state.", "In its magnetic order, a distortion strains the crystal by up to 1.0%, which is averaged out in the structure that is given."]}, "run_times": {"this_property": ["Our DFT code, r²SCAN single point, 56 runs (spin-polarised): from 18 s (12 atoms, 576 k-points) to 7.8 min (48 atoms, 144 k-points) on 16 vCPUs, summing to 3.1 h.", "phonopy, phonon spectrum and thermal properties from given force constants (6 atoms): 1 s on 4 vCPUs (AMD EPYC).", "phonopy, phonon density of states from given force constants (6 atoms): 1 s on 4 vCPUs (AMD EPYC).", "phonopy, phonon dispersion from given force constants (6 atoms): 1 s on 4 vCPUs (AMD EPYC).", "Together these used 50 vCPU-hours."]}}